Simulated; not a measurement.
{"formula": "K2AgSb", "space_group": "Cmcm", "property": "point defect", "of": {"defect": "Sn on Sb's site"}, "method": {"name": "r²SCAN+rVV10 supercell at one k-point, searched from several starting structures in PBEsol, corrected for its size, and set against HSE06's band edges", "program": "VASP 6.6.1, with our DFT code for the band edges and the permittivity, and pydefect 0.10.1 for the correction", "known_error": "Twenty-four acceptors' levels were 0.26 eV from measured ones on average, and mostly too deep, and localised holes were up to 0.8 eV too deep; formation energies were 0.5 eV off for Schottky and Frenkel pairs, nearly all in halides, and a like calculation of neutral oxygen vacancies was 0.8 eV off."}, "notes": ["Charges from +1 to −1 were calculated, in a supercell of 48 atoms whose images lie 10.4 Å apart. There, at one mean-value k-point, away from Γ, VASP relaxed nine defect structures with PBEsol, and then, with r²SCAN+rVV10, the best at each charge that the defect held. A relaxation stops, often at its first step in the second functional, once it is predicted to gain under 4 meV more in the first or 8 meV in the second, and that gain is counted. One that runs out of steps may have up to 50 meV left. The size correction (after Kumagai and Oba) uses a static permittivity of 7.6 to 12.8 by axis.", "Each charge's spin was chosen at a k-point that splits degenerate levels, and in PBEsol unless another came close there, so a higher one may be the true one. Only the nearest neighbours are listed, so longer bonds may be left out.", "The remaining notes are on the crystal's structure and ground state.", "The gap in r²SCAN+rVV10 is typically 20 to 30% too narrow, by our tests."], "caution": "Some of these results are doubtful; see the notes after them.", "structure": {"cell": {"a": 10.384, "b": 8.283, "c": 6.199}, "sites": [["K", "8g", 0.1719, 0.3526, 0.25], ["Ag", "4a", 0, 0, 0], ["Sb", "4c", 0, 0.7338, 0.25]], "relaxed_in": "r²SCAN+rVV10", "starting_structure": "a measured one from the Crystallography Open Database"}, "values": {"host_band_gap_eV": 1.7, "stable_charges": [1, 0, -1], "transition_levels": [{"charges": "+1/0", "above_valence_band_eV": null, "below_conduction_band_eV": null}, {"charges": "0/-1", "above_valence_band_eV": 1.03, "below_conduction_band_eV": 0.66, "kind": "hole localised at the defect"}], "formation_energy_with_fermi_level_at_valence_band_top_eV": {"+1": 0.49, "0": 0.62, "-1": 1.65}, "formation_energy_with_fermi_level_in_mid_gap_eV": 0.62, "growth_for_these_energies": {"favours_the_defect": "most", "chemical_potentials_from_elements_at_0_K_eV": {"Sn": -0.48, "Sb": -1.37}, "in_equilibrium_with": ["elemental Ag", "solid K₃Sb from the Materials Project", "solid KSn from the Materials Project"]}, "unpaired_electrons": {"+1": 2, "0": 1, "-1": 0}}, "ground_state": {"method": "r²SCAN+rVV10", "program": "our DFT code", "energy_above_hull_meV_per_atom": 0, "magnetic_order": "none"}, "notes_on_the_results": {"notes": ["Aligned by the mean electrostatic potential, HSE06's valence-band top lies 0.21 eV below r²SCAN+rVV10's, and its conduction-band bottom 0.11 eV above r²SCAN+rVV10's, whose gap is 1.38 eV with the supercell's settings. These values leave out spin–orbit coupling, which narrows the ground state's gap by 0.03 eV. Unless it is said below, a deep level stays put while those edges move, so its depth changes by that edge's shift.", "The level (+1/0) isn't settled, since if the localised hole comes out too deep, it comes out too near the valence band. The crossing (+1/−1) doesn't depend on that, and lies 0.58 eV above the valence-band top. At the level (0/−1) the hole is localised on a single Sn (one with 2 Ag and 8 K neighbours). Its energy is taken from the orbital that it empties, in the distorted cell with that orbital filled, since r²SCAN would spread it out, and moves with the valence-band top from r²SCAN to HSE06. In our tests holes that spread this far over their neighbours came out 0.2 to 0.3 eV too deep in a cell of the usual size.", "At a charge of −1, it has 2 Ag at 2.69 Å and 8 K at 3.54 to 3.63 Å, where Sb had 2 Ag at 2.70 Å and 8 K at 3.55 to 3.65 Å. At a charge of +1, with two unpaired electrons and 48% of the atoms' spin on one Sn, it has 2 Ag at 2.74 Å and 8 K at 3.59 to 3.73 Å, where Sb had 2 Ag at 2.70 Å and 8 K at 3.55 to 3.65 Å. At a charge of 0 the defect has the localised hole. 40% of its orbital is on one Sn, with 17% in all on two K and 6% on one Ag nearby. The Sn's 2 bonds to Ag, of 2.69 Å, hardly change, and its 8 bonds to K, of 3.54 to 3.63 Å, lengthen by between 0.00 and 0.07 Å.", "The following capture's numbers are only for information, and aren't settled, since the carrier is loosely trapped, and in GaN such a one's emission came out 0.8 eV too low. At a charge of 0 the defect can capture an electron from the conduction-band bottom, which frees 0.66 eV. The atoms then move, by 1.8 amu^½ Å in mass-weighted distance, and give 0.15 eV to phonons, so the emission peaks at 0.51 eV. Of that relaxation, 0.09 eV is the correction for the cell's size, mostly for the ions' polarisation beyond it. The motion and its forces are only those within the cell. They relax too little within the cell for the phonons' energy to be told from noise, but by a classical estimate the band is 0.21 eV wide at half its height at 300 K. As it came, that energy is 16 meV, for a Huang–Rhys factor of 9.5, which is only for information. The two states' parabolas cross 0.44 eV up, which is the classical barrier to capture without light. Any error in HSE06's gap passes into these energies.", "These numbers aren't settled, and are only for information. Counted from the valence-band top, the runs put the level (+1/0) at 0.13 eV.", "With the Fermi level less than 0.05 eV below the conduction-band bottom its energy is below zero, so it would form until it had pushed the Fermi level back.", "The remaining notes are on the crystal's structure and ground state.", "The crystal's relaxation began in space group C222_1 with 8 atoms in the primitive cell, and ended within 0.03 Å of the higher symmetry of space group Cmcm."]}, "run_times": {"this_property": ["Our DFT code, r²SCAN single point, 2 runs (8 atoms): 9 s (36 k-points) and 12 s (144 k-points) on 4 vCPUs (AMD EPYC).", "Our DFT code, r²SCAN single point with band energies, 2 runs (8 atoms, 36 k-points): 9 s (bands at 32 k-points) and 15 s (bands at 67 k-points) on 4 vCPUs (AMD EPYC).", "Our DFT code, HSE06 single point with band energies (8 atoms, 64 k-points, bands at 2 k-points): 79 s on 16 vCPUs (AMD EPYC).", "Our DFT code, r²SCAN single point with band energies (8 atoms, 105 k-points, bands at 4 k-points): 13 s on 4 vCPUs (AMD EPYC).", "Our DFT code, r²SCAN DFPT Γ-point phonons, permittivity and Born charges with their ground state (8 atoms, 72 k-points, 252-point k-mesh for the density and further k-points of its own for the field's response): 79 s on 16 vCPUs (AMD EPYC).", "pydefect, finite-size charge corrections, 15 runs: 2 to 4 s each on 4 vCPUs (AMD EPYC), summing to 36 s.", "Its runs, timed or not, include those on the perfect crystal, and any on an element, but not those behind its hull of competing phases."]}}